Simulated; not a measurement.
{"material": "amorphous SiO₂/largely crystalline HfO₂ with an oxide layer of 75% Y and 25% Tl", "family": "dipole layers between amorphous silica and largely crystalline hafnia", "design": {"dopant": "Tl", "codopant": "Y", "share": 75}, "added_cations_1e14_per_cm2": {"Tl": 1.81, "Y": 5.44}, "method": "Learned potentials made this structure. NEP89 quenched the two films, and PET-MAD relaxed them, and then, with every mass set to 25 u, melted the middle of the stack at 5000 K, held it at 3200 K for 4.5 ps, cooled it to 1400 K in 9 ps and then to 100 K, and relaxed it. r²SCAN at 500 eV (PAW, Γ point, dipole correction) then relaxed it for up to 12 steps, towards 0.12 eV/Å. Atoms tagged 0 stayed where the potentials put them, and those tagged 2 moved as one body. The undoped stacks' and crystalline oxides' values were calculated beforehand in the DFT code, with the same PAW files. A threshold shift is the vacuum step of a blank, which is the same stack with a layer of HfO₂, less this stack's.", "check_against_measurements": "This method missed its check: for six elements, differences between mean shifts were 0.32 V off, where 0.25 was allowed and predicting no change gives 0.44. That supports a large change's direction, and not its size. The other quantities are unchecked. No measured shift was compared for Tl. Measured with Y alone, in other stacks: −0.14 V for 0.1 nm of its oxide, and −0.22 V for 0.7 nm (Zheng et al., IEEE Transactions on Electron Devices, 2022).", "limits": "There is no silicon channel, gate metal or fixed charge, and the layer was put at the interface by hand. The potentials have no explicit long-range electrostatics. PET-MAD's energies favour large dipoles more than r²SCAN's do, so it probably exaggerates differences between layers. The slab's free faces can set its gap. The melt's height is fixed by an assumed volume for each oxide, which the added thickness mostly repeats.", "note": "This is one small glass. Its step scatters from glass to glass by 0.6 to 1.2 V, depending on the layer, so only the mean of many is a prediction. A state's shares are as the DFT code divides it among the atoms, and another division would give other shares.", "zero_of_the_shifts": "The blank only adds HfO₂ to HfO₂, which should shift nothing, yet its vacuum step lies 0.26 ± 0.05 V from that of the stack with no layer, for an unknown cause. So the zero of these shifts is unsure by about that much, and those from the blank were mostly more negative than the measured ones.", "threshold_shift_of_all_cells_V": {"mean": -0.614, "standard_error": 0.071, "cells": 126, "mean_from_the_stack_with_no_layer": -0.345}, "r2SCAN": {"vacuum_step_hafnia_less_silica_eV": -1.534, "slab_gap_eV": 3.64, "highest_filled_state_shares": {"O": 0.95, "Si": 0.02, "Hf": 0.0, "Y": 0.03, "Tl": 0.0}, "lowest_empty_state_shares": {"O": 0.42, "Si": 0.0, "Hf": 0.56, "Y": 0.02, "Tl": 0.0}, "threshold_shift_V": -0.092, "largest_force_left_eV_per_angstrom": 0.218, "dopants": {"Tl": {"effective_coordination_number": 4.57, "oxygen_bond_angstrom": 2.774, "share_of_its_oxygens_on_Si": 0.4, "share_of_its_oxygens_on_Hf": 0.6}, "Y": {"effective_coordination_number": 5.35, "oxygen_bond_angstrom": 2.273, "share_of_its_oxygens_on_Si": 0.52, "share_of_its_oxygens_on_Hf": 0.61}}, "Si_O_Si_bridges": 40, "oxygens_on_one_Si": 16, "O_O_bonds": 0}, "structure_from_the_learned_potentials": {"cell_angstrom": [10.5, 10.5, 29.0], "elements": "O O O Si O Si Si Si O O O O O O Si O Si Si O O O O O O Si O Si O O Si Si Si O Si O O O Si Si O O O O O O O O Si O O O Si O Si O O O O O O Si O Si O Si O Si O Si O Si O O O O O O O Hf O O O O O O Hf Hf Hf O Hf O Hf O O Hf O O O O O O O O O O Hf O O Hf O O O O Hf O Hf Hf O O O O Hf O Hf O O Hf O O O Hf Hf O O Hf Hf Hf Hf O Hf Hf O O Hf O O Y O O O Y Y O Y Y Tl Y O O O O Tl", "tags": "101000111111111001111000110001010101111100111011101011100000001001110000112112112122122211111222121211211222112211112222212112211111212222212221111111111111111111", "positions_angstrom": [[9.879, 0.993, 13.286], [4.009, 0.845, 5.683], [3.177, 8.423, 12.114], [4.506, 9.771, 5.798], [3.148, 3.468, 6.151], [2.521, 4.906, 6.747], [2.966, 5.041, 9.719], [9.087, 2.966, 9.144], [1.787, 2.821, 11.798], [2.811, 7.265, 15.006], [9.107, 3.238, 14.304], [7.771, 0.983, 14.945], [3.174, 6.393, 10.625], [6.946, 8.659, 10.319], [3.31, 2.489, 11.323], [4.399, 2.02, 8.043], [7.486, 9.611, 5.99], [4.746, 1.179, 9.421], [1.377, 4.72, 9.973], [3.35, 1.242, 10.29], [10.241, 4.404, 12.139], [7.993, 0.663, 5.848], [10.472, 0.589, 6.233], [8.596, 8.468, 5.575], [7.268, 1.826, 11.028], [7.921, 6.246, 10.05], [9.773, 7.464, 6.131], [3.448, 8.718, 5.087], [9.188, 4.302, 8.261], [0.681, 3.671, 11.013], [3.411, 1.947, 6.746], [8.232, 9.334, 11.008], [0.634, 7.739, 5.242], [4.2, 7.734, 15.814], [2.069, 1.305, 7.404], [4.46, 1.323, 15.309], [8.444, 8.65, 12.444], [8.497, 1.783, 13.798], [2.118, 7.621, 11.118], [3.606, 4.783, 14.213], [2.666, 6.396, 6.039], [0.243, 10.16, 8.628], [9.514, 8.629, 10.207], [10.388, 2.672, 10.053], [1.523, 8.162, 9.692], [9.349, 5.873, 6.058], [5.433, 10.243, 9.37], [0.615, 0.749, 14.305], [0.925, 7.009, 11.963], [8.902, 1.745, 8.127], [5.744, 1.902, 10.507], [9.834, 4.478, 6.772], [3.787, 3.874, 10.542], [9.776, 4.616, 13.761], [7.899, 3.054, 10.199], [1.863, 9.152, 6.927], [10.144, 7.732, 7.708], [6.03, 9.548, 5.217], [9.42, 3.087, 5.967], [0.948, 4.583, 6.921], [9.185, 1.55, 6.526], [3.348, 5.159, 8.104], [6.55, 7.051, 10.135], [7.209, 9.273, 7.552], [2.166, 7.961, 5.813], [7.444, 2.117, 12.604], [0.111, 8.611, 9.013], [8.748, 5.833, 13.621], [1.078, 0.036, 7.288], [4.611, 9.432, 7.396], [5.838, 8.989, 8.35], [5.655, 7.423, 8.739], [1.37, 9.611, 18.852], [9.652, 5.903, 18.751], [1.635, 4.295, 23.861], [5.22, 4.249, 20.229], [8.173, 0.249, 19.327], [4.074, 0.786, 23.911], [2.054, 5.556, 15.794], [8.108, 8.131, 19.767], [1.67, 2.548, 21.904], [1.382, 2.484, 18.784], [1.634, 0.795, 23.857], [6.887, 7.789, 23.861], [8.145, 3.702, 19.733], [5.512, 4.289, 22.387], [0.263, 4.292, 22.385], [8.18, 6.038, 23.485], [9.689, 9.31, 17.544], [6.358, 2.614, 19.541], [1.637, 10.019, 14.102], [1.102, 6.119, 19.324], [6.578, 5.865, 18.584], [4.077, 4.288, 23.911], [5.511, 0.787, 22.388], [9.324, 0.791, 23.913], [5.165, 7.871, 14.471], [1.672, 9.54, 21.903], [2.469, 3.641, 16.343], [9.327, 4.29, 23.911], [2.909, 7.349, 19.618], [0.324, 7.776, 20.324], [9.643, 2.543, 22.095], [4.226, 9.918, 18.987], [2.912, 5.022, 19.023], [8.178, 9.538, 23.487], [9.648, 9.543, 22.097], [4.395, 2.538, 22.098], [9.777, 9.448, 19.507], [6.705, 2.155, 17.65], [6.922, 6.04, 21.902], [9.646, 6.04, 22.092], [5.437, 7.777, 20.236], [4.618, 6.19, 19.101], [1.517, 2.107, 14.524], [1.143, 2.138, 16.872], [8.177, 2.54, 23.488], [4.396, 9.537, 22.095], [6.923, 9.534, 21.904], [6.886, 4.292, 23.858], [1.636, 7.789, 23.855], [3.397, 2.824, 14.553], [1.673, 6.037, 21.899], [9.95, 2.637, 19.595], [0.467, 4.293, 20.31], [4.397, 6.038, 22.095], [0.261, 0.793, 22.388], [5.827, 0.827, 20.358], [6.306, 9.955, 17.557], [9.674, 2.329, 17.616], [2.798, 9.197, 20.062], [4.59, 0.661, 17.337], [9.328, 7.788, 23.908], [10.471, 0.806, 20.337], [0.264, 7.789, 22.383], [5.515, 7.787, 22.388], [2.928, 6.037, 23.483], [2.926, 2.539, 23.486], [4.077, 7.787, 23.912], [8.058, 6.071, 19.812], [2.928, 9.536, 23.485], [6.92, 2.538, 21.905], [6.884, 0.788, 23.858], [6.475, 9.535, 19.551], [8.077, 0.424, 10.794], [1.348, 6.649, 17.299], [9.307, 6.667, 11.654], [3.826, 9.285, 16.133], [3.964, 2.053, 12.745], [2.444, 0.694, 16.992], [4.25, 6.51, 12.858], [3.744, 9.91, 13.897], [0.512, 5.013, 14.728], [3.017, 3.144, 19.994], [1.272, 9.244, 16.735], [7.918, 8.1, 14.798], [8.258, 0.595, 17.025], [0.031, 0.559, 15.826], [5.746, 6.567, 11.441], [4.365, 2.191, 18.628], [4.432, 6.732, 17.055], [7.598, 4.351, 16.636]]}, "structure_after_r2SCAN": {"cell_angstrom": [10.5, 10.5, 29.0], "elements": "O O O Si O Si Si Si O O O O O O Si O Si Si O O O O O O Si O Si O O Si Si Si O Si O O O Si Si O O O O O O O O Si O O O Si O Si O O O O O O Si O Si O Si O Si O Si O Si O O O O O O O Hf O O O O O O Hf Hf Hf O Hf O Hf O O Hf O O O O O O O O O O Hf O O Hf O O O O Hf O Hf Hf O O O O Hf O Hf O O Hf O O O Hf Hf O O Hf Hf Hf Hf O Hf Hf O O Hf O O Y O O O Y Y O Y Y Tl Y O O O O Tl", "tags": "101000111111111001111000110001010101111100111011101011100000001001110000112112112122122211111222121211211222112211112222212112211111212222212221111111111111111111", "positions_angstrom": [[9.684, 1.172, 12.932], [4.009, 0.845, 5.683], [3.154, 8.453, 11.924], [4.506, 9.771, 5.798], [3.148, 3.468, 6.151], [2.521, 4.906, 6.747], [2.868, 4.964, 9.694], [8.883, 2.998, 9.108], [1.603, 2.674, 11.635], [2.602, 7.04, 14.71], [9.026, 3.308, 14.266], [7.538, 1.095, 14.581], [3.071, 6.308, 10.606], [6.898, 8.648, 10.376], [3.119, 2.326, 11.188], [4.399, 2.02, 8.043], [7.486, 9.611, 5.99], [4.641, 1.118, 9.391], [1.264, 4.65, 9.918], [3.168, 1.107, 10.114], [10.339, 4.516, 12.259], [7.993, 0.663, 5.848], [10.472, 0.589, 6.233], [8.596, 8.468, 5.575], [7.053, 1.902, 10.924], [7.962, 6.281, 10.087], [9.773, 7.464, 6.131], [3.448, 8.718, 5.087], [9.188, 4.302, 8.261], [0.534, 3.698, 11.03], [3.411, 1.947, 6.746], [8.159, 9.406, 11.029], [0.634, 7.739, 5.242], [3.845, 7.793, 15.5], [2.069, 1.305, 7.404], [4.249, 1.283, 15.088], [8.417, 8.755, 12.473], [8.365, 1.964, 13.556], [2.07, 7.61, 11.036], [3.776, 4.658, 13.97], [2.666, 6.396, 6.039], [0.243, 10.16, 8.628], [9.452, 8.725, 10.207], [9.966, 2.808, 10.269], [1.462, 8.105, 9.614], [9.349, 5.873, 6.058], [5.436, 10.241, 9.362], [0.423, 0.845, 13.919], [0.884, 7.078, 11.935], [8.902, 1.745, 8.127], [5.477, 1.829, 10.614], [9.834, 4.478, 6.772], [3.63, 3.749, 10.493], [9.818, 4.68, 13.861], [7.466, 2.998, 9.818], [1.863, 9.152, 6.927], [10.144, 7.732, 7.708], [6.03, 9.548, 5.217], [9.42, 3.087, 5.967], [0.948, 4.583, 6.921], [9.185, 1.55, 6.526], [3.348, 5.159, 8.104], [6.554, 7.034, 10.13], [7.209, 9.273, 7.552], [2.166, 7.961, 5.813], [7.383, 2.504, 12.378], [0.047, 8.625, 9.015], [8.827, 5.935, 13.736], [1.078, 0.036, 7.288], [4.611, 9.432, 7.396], [5.838, 8.989, 8.35], [5.655, 7.423, 8.739], [1.001, 9.655, 18.549], [9.209, 5.978, 18.324], [1.19, 4.385, 23.478], [4.696, 4.392, 19.834], [7.773, 0.333, 18.964], [3.628, 0.876, 23.527], [2.063, 5.589, 16.047], [7.708, 8.216, 19.389], [1.225, 2.638, 21.521], [0.908, 2.691, 18.353], [1.188, 0.885, 23.474], [6.441, 7.879, 23.478], [7.677, 3.78, 19.309], [5.066, 4.379, 22.004], [-0.182, 4.381, 22.002], [7.734, 6.128, 23.102], [9.31, 9.436, 17.179], [5.866, 2.68, 19.178], [1.436, 10.135, 13.66], [0.621, 6.254, 18.956], [6.16, 5.993, 18.229], [3.631, 4.378, 23.528], [5.066, 0.877, 22.005], [8.879, 0.881, 23.53], [4.936, 7.966, 14.297], [1.227, 9.629, 21.52], [2.421, 3.541, 16.122], [8.882, 4.38, 23.528], [2.503, 7.347, 19.404], [-0.151, 7.85, 19.952], [9.198, 2.632, 21.712], [3.845, 9.919, 18.645], [2.424, 5.149, 18.294], [7.732, 9.628, 23.103], [9.202, 9.633, 21.714], [3.949, 2.628, 21.714], [9.386, 9.56, 19.125], [6.156, 2.113, 17.32], [6.476, 6.13, 21.519], [9.2, 6.13, 21.709], [5.029, 7.853, 19.883], [4.237, 6.258, 18.811], [1.287, 2.209, 14.25], [0.784, 2.24, 16.431], [7.731, 2.63, 23.105], [3.951, 9.627, 21.712], [6.477, 9.624, 21.521], [6.441, 4.382, 23.475], [1.19, 7.878, 23.472], [3.243, 2.841, 14.366], [1.227, 6.126, 21.516], [9.511, 2.723, 19.162], [0.044, 4.407, 19.925], [3.951, 6.127, 21.712], [-0.185, 0.883, 22.004], [5.423, 0.889, 19.986], [5.918, 9.958, 17.196], [9.238, 2.364, 17.209], [2.432, 9.227, 19.74], [4.21, 0.74, 17.06], [8.882, 7.878, 23.524], [10.075, 0.924, 19.945], [-0.182, 7.879, 22.0], [5.069, 7.877, 22.005], [2.482, 6.127, 23.1], [2.481, 2.629, 23.103], [3.631, 7.877, 23.528], [7.649, 6.171, 19.432], [2.482, 9.626, 23.102], [6.474, 2.628, 21.522], [6.438, 0.878, 23.475], [6.092, 9.6, 19.176], [7.873, 0.486, 10.822], [0.962, 6.943, 17.036], [9.278, 6.77, 11.75], [3.335, 9.292, 15.824], [3.683, 1.762, 12.606], [2.068, 0.808, 16.733], [4.165, 6.447, 12.749], [3.56, 10.047, 13.518], [0.483, 4.895, 14.956], [2.498, 3.33, 19.575], [0.953, 9.343, 16.395], [7.688, 8.084, 14.792], [7.835, 0.636, 16.65], [-0.218, 0.602, 15.417], [5.713, 6.479, 11.375], [3.889, 2.244, 18.421], [3.979, 6.766, 16.777], [7.321, 4.358, 16.324]]}, "run_times": ["melt and quench of 2 cells with the learned potential PET-MAD, 64 runs (162 atoms): 1,993 to 5,493 s each on 4 vCPUs (AMD EPYC, Intel Xeon).", "r²SCAN relaxation, 126 runs (162 atoms): 98 to 1,571 s each on 16 vCPUs (AMD EPYC, Intel Xeon).", "HSE06 single point, 3 runs (162 atoms): 834 to 1,563 s each on 16 vCPUs (Intel Xeon)."]}